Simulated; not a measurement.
{"series": "Responses to fields and strains: AlN with 4 X on cation sites and 4 Hf on cation sites, in a cell of 48 formula units, as a film at +2% strain", "what_changes": "the element X", "about": "These values are gathered from the members' own records, and the series may have further members that aren't given here. A pair of members is compared in the methods that have both. The methods disagree on it if two put it in opposite orders, each by more than any stated margin, and it's otherwise too close to tell if one is within that margin. Signs are counted likewise. A percentage is null where the mean size is within the margin. Agreement between methods doesn't show that they're right.", "quantities": [{"quantity": "the wurtzite phase's static permittivity along c", "methods_and_checks": ["DFT, for one domain at 0 K, from structures that the learned potential PET-MAD proposed. Each functional has its own relaxations. Against measurements, the static permittivity of stress-free cells in r²SCAN+rVV10 had errors of −35 to +15% (9 values) in AlN and its alloys."], "members": [{"member": "Mg", "r²SCAN+rVV10": 11.53, "r²SCAN": 11.52, "PBEsol": 12.48, "LDA": 12.19}, {"member": "Ca", "r²SCAN+rVV10": 11.61, "r²SCAN": 11.62, "PBEsol": 12.57, "LDA": 12.3}, {"member": "Zn", "r²SCAN+rVV10": 11.96, "r²SCAN": 12.0, "PBEsol": 12.94, "LDA": 12.58}], "agreement": {"margin": 0.05, "all methods": {"on_each_member's_sign": {"agree": 3, "disagree": 0}, "on_each_pair's_order": {"agree": 3, "disagree": 0}}, "r²SCAN against r²SCAN+rVV10": {"on_each_member's_sign": {"agree": 3, "disagree": 0}, "on_each_pair's_order": {"agree": 3, "disagree": 0}, "mean_difference": 0.0133, "mean_absolute_difference_as_percent_of_the_mean_size": 0.2, "mean_absolute_difference_in_changes_between_members_as_percent_of_their_mean_size": 11.6}, "PBEsol against r²SCAN+rVV10": {"on_each_member's_sign": {"agree": 3, "disagree": 0}, "on_each_pair's_order": {"agree": 3, "disagree": 0}, "mean_difference": 0.963, "mean_absolute_difference_as_percent_of_the_mean_size": 8.2, "mean_absolute_difference_in_changes_between_members_as_percent_of_their_mean_size": 7.0}, "LDA against r²SCAN+rVV10": {"on_each_member's_sign": {"agree": 3, "disagree": 0}, "on_each_pair's_order": {"agree": 3, "disagree": 0}, "mean_difference": 0.657, "mean_absolute_difference_as_percent_of_the_mean_size": 5.6, "mean_absolute_difference_in_changes_between_members_as_percent_of_their_mean_size": 16.3}}}, {"quantity": "the wurtzite phase's e33, in C/m²", "methods_and_checks": ["DFT, for one domain at 0 K, from structures that the learned potential PET-MAD proposed. Each functional has its own relaxations. Against measurements, the constants e of stress-free cells in r²SCAN+rVV10 had errors of −13 to +24% (14 values) in AlN and its alloys."], "members": [{"member": "Mg", "r²SCAN+rVV10": 2.44, "r²SCAN": 2.37, "PBEsol": 2.58, "LDA": 2.67}, {"member": "Ca", "r²SCAN+rVV10": 2.24, "r²SCAN": 2.17, "PBEsol": 2.39, "LDA": 2.49}, {"member": "Zn", "r²SCAN+rVV10": 2.23, "r²SCAN": 2.15, "PBEsol": 2.37, "LDA": 2.45}], "agreement": {"margin": 0.015, "all methods": {"on_each_member's_sign": {"agree": 3, "disagree": 0}, "on_each_pair's_order": {"agree": 2, "disagree": 0, "too_close_to_tell": 1}}, "r²SCAN against r²SCAN+rVV10": {"on_each_member's_sign": {"agree": 3, "disagree": 0}, "on_each_pair's_order": {"agree": 2, "disagree": 0, "too_close_to_tell": 1}, "mean_difference": -0.0733, "mean_absolute_difference_as_percent_of_the_mean_size": 3.2, "mean_absolute_difference_in_changes_between_members_as_percent_of_their_mean_size": 4.8}, "PBEsol against r²SCAN+rVV10": {"on_each_member's_sign": {"agree": 3, "disagree": 0}, "on_each_pair's_order": {"agree": 2, "disagree": 0, "too_close_to_tell": 1}, "mean_difference": 0.143, "mean_absolute_difference_as_percent_of_the_mean_size": 6.2, "mean_absolute_difference_in_changes_between_members_as_percent_of_their_mean_size": 4.8}, "LDA against r²SCAN+rVV10": {"on_each_member's_sign": {"agree": 3, "disagree": 0}, "on_each_pair's_order": {"agree": 2, "disagree": 0, "too_close_to_tell": 1}, "mean_difference": 0.233, "mean_absolute_difference_as_percent_of_the_mean_size": 10.1, "mean_absolute_difference_in_changes_between_members_as_percent_of_their_mean_size": 14.3}}}, {"quantity": "the wurtzite phase's d33 with its plane clamped, in pm/V", "methods_and_checks": ["DFT, for one domain at 0 K, from structures that the learned potential PET-MAD proposed. Each functional has its own relaxations. Against measurements, the constants d of stress-free cells in r²SCAN+rVV10 had errors of −22 to +28% (9 values) in AlN and its alloys."], "members": [{"member": "Mg", "r²SCAN+rVV10": 9.91, "r²SCAN": 9.53, "PBEsol": 11.69, "LDA": 11.7}, {"member": "Ca", "r²SCAN+rVV10": 9.2, "r²SCAN": 8.89, "PBEsol": 11.02, "LDA": 11.08}, {"member": "Zn", "r²SCAN+rVV10": 8.3, "r²SCAN": 7.98, "PBEsol": 9.75, "LDA": 9.68}], "agreement": {"margin": 0.05, "all methods": {"on_each_member's_sign": {"agree": 3, "disagree": 0}, "on_each_pair's_order": {"agree": 3, "disagree": 0}}, "r²SCAN against r²SCAN+rVV10": {"on_each_member's_sign": {"agree": 3, "disagree": 0}, "on_each_pair's_order": {"agree": 3, "disagree": 0}, "mean_difference": -0.337, "mean_absolute_difference_as_percent_of_the_mean_size": 3.7, "mean_absolute_difference_in_changes_between_members_as_percent_of_their_mean_size": 4.3}, "PBEsol against r²SCAN+rVV10": {"on_each_member's_sign": {"agree": 3, "disagree": 0}, "on_each_pair's_order": {"agree": 3, "disagree": 0}, "mean_difference": 1.68, "mean_absolute_difference_as_percent_of_the_mean_size": 18.4, "mean_absolute_difference_in_changes_between_members_as_percent_of_their_mean_size": 23.0}, "LDA against r²SCAN+rVV10": {"on_each_member's_sign": {"agree": 3, "disagree": 0}, "on_each_pair's_order": {"agree": 3, "disagree": 0}, "mean_difference": 1.68, "mean_absolute_difference_as_percent_of_the_mean_size": 18.4, "mean_absolute_difference_in_changes_between_members_as_percent_of_their_mean_size": 31.1}}}, {"quantity": "the wurtzite phase's thickness coupling kt², in %", "methods_and_checks": ["DFT, for one domain at 0 K, from structures that the learned potential PET-MAD proposed. Each functional has its own relaxations. Against measurements, the coupling of stress-free cells in r²SCAN+rVV10 had errors of −4 to +94% (7 values) in AlN and its alloys."], "members": [{"member": "Mg", "r²SCAN+rVV10": 19.2, "r²SCAN": 18.1, "PBEsol": 21.4, "LDA": 22.5}, {"member": "Ca", "r²SCAN+rVV10": 16.7, "r²SCAN": 15.8, "PBEsol": 19.1, "LDA": 20.2}, {"member": "Zn", "r²SCAN+rVV10": 14.9, "r²SCAN": 13.9, "PBEsol": 16.8, "LDA": 17.6}], "agreement": {"margin": 0.15, "all methods": {"on_each_member's_sign": {"agree": 3, "disagree": 0}, "on_each_pair's_order": {"agree": 3, "disagree": 0}}, "r²SCAN against r²SCAN+rVV10": {"on_each_member's_sign": {"agree": 3, "disagree": 0}, "on_each_pair's_order": {"agree": 3, "disagree": 0}, "mean_difference": -1.0, "mean_absolute_difference_as_percent_of_the_mean_size": 5.9, "mean_absolute_difference_in_changes_between_members_as_percent_of_their_mean_size": 4.7}, "PBEsol against r²SCAN+rVV10": {"on_each_member's_sign": {"agree": 3, "disagree": 0}, "on_each_pair's_order": {"agree": 3, "disagree": 0}, "mean_difference": 2.17, "mean_absolute_difference_as_percent_of_the_mean_size": 12.8, "mean_absolute_difference_in_changes_between_members_as_percent_of_their_mean_size": 11.6}, "LDA against r²SCAN+rVV10": {"on_each_member's_sign": {"agree": 3, "disagree": 0}, "on_each_pair's_order": {"agree": 3, "disagree": 0}, "mean_difference": 3.17, "mean_absolute_difference_as_percent_of_the_mean_size": 18.7, "mean_absolute_difference_in_changes_between_members_as_percent_of_their_mean_size": 18.6}}}, {"quantity": "the wurtzite phase's C33, in GPa", "methods_and_checks": ["DFT, for one domain at 0 K, from structures that the learned potential PET-MAD proposed. Each functional has its own relaxations. Against measurements, the stiffness of stress-free cells in r²SCAN+rVV10 had errors of −16 to +14% (19 values) in AlN and its alloys."], "members": [{"member": "Mg", "r²SCAN+rVV10": 246.0, "r²SCAN": 249.0, "PBEsol": 221.0, "LDA": 229.0}, {"member": "Ca", "r²SCAN+rVV10": 243.0, "r²SCAN": 244.0, "PBEsol": 217.0, "LDA": 225.0}, {"member": "Zn", "r²SCAN+rVV10": 269.0, "r²SCAN": 270.0, "PBEsol": 243.0, "LDA": 253.0}], "agreement": {"margin": 1.5, "all methods": {"on_each_member's_sign": {"agree": 3, "disagree": 0}, "on_each_pair's_order": {"agree": 3, "disagree": 0}}, "r²SCAN against r²SCAN+rVV10": {"on_each_member's_sign": {"agree": 3, "disagree": 0}, "on_each_pair's_order": {"agree": 3, "disagree": 0}, "mean_difference": 1.67, "mean_absolute_difference_as_percent_of_the_mean_size": 0.7, "mean_absolute_difference_in_changes_between_members_as_percent_of_their_mean_size": 7.7}, "PBEsol against r²SCAN+rVV10": {"on_each_member's_sign": {"agree": 3, "disagree": 0}, "on_each_pair's_order": {"agree": 3, "disagree": 0}, "mean_difference": -25.7, "mean_absolute_difference_as_percent_of_the_mean_size": 10.2, "mean_absolute_difference_in_changes_between_members_as_percent_of_their_mean_size": 3.8}, "LDA against r²SCAN+rVV10": {"on_each_member's_sign": {"agree": 3, "disagree": 0}, "on_each_pair's_order": {"agree": 3, "disagree": 0}, "mean_difference": -17.0, "mean_absolute_difference_as_percent_of_the_mean_size": 6.7, "mean_absolute_difference_in_changes_between_members_as_percent_of_their_mean_size": 7.7}}}]}